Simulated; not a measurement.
{"molecule": "Ge(OH)(iPr-amd)", "what": "The cross section and rate for the ionisation of (N,N'-diisopropylacetamidinato)(hydroxo)germanium by electrons, with its polarisability, in the gas", "formula": "C8H18GeN2O", "ligands": {"OH": "hydroxo", "iPr-amd": "N,N'-diisopropylacetamidinato"}, "about": "Each species is calculated as one molecule in vacuum, in its lowest form found. Molecules are chosen to fill series, and some have never been made.", "series": ["The ions of M(OH)(iPr-amd), in the gas", "The ions of Ge(OH)X, in the gas"], "method": {"structure": "The lowest form found of the neutral, a singlet, from starts that the learned potential OrbMol-v2 proposed. It was relaxed in ωB97X-D3(BJ), in PySCF.", "cross_section": "The binary-encounter-Bethe (BEB) model of Kim and Rudd (Phys. Rev. A 50, 3954), a formula with no fitted constant, on the binding and kinetic energies of Hartree–Fock orbitals from PySCF 2.15.1. Those are in def2-TZVP. The level with the largest share (95%) of the orbital that ωB97X-D3(BJ)'s ion lacks is moved to ωB97M-V's vertical ionisation energy, as is any that lies above that, and the others keep Hartree–Fock's energies, which are often too deep. The rates depend strongly on those levels, so they're rougher than the peak. It's the total over all the ions that a collision gives, but leaves out excitation followed by autoionisation. Orbitals of like energies are listed together. Atoms beyond Ne have that basis uncontracted, and SBKJC core potentials, after Huo and Kim (Chem. Phys. Lett. 319, 576). Ionisation from those cores is left out.", "on_G₀W₀'s_levels": "The same sum, on ωB97X-D3(BJ)'s orbitals in that basis, with their binding energies from PySCF's G₀W₀ (density-fitted, by analytic continuation), and with no level moved. Each estimates a band of the photoelectron spectrum, without spin–orbit coupling, though beyond about 20 eV a real band often breaks up into satellites. Levels that DFT puts deeper than 40 eV only keep DFT's energies, and are marked so. A level's make-up is Löwdin's, in the free atoms' orbitals.", "dipole_and_polarisability": "ωB97M-V without its VV10 term, in PySCF, with all electrons in x2c-TZVPPall and diffuse functions. The polarisability is the electronic part alone, from the dipole in small static fields."}, "checks_against_measurements": ["On 13 measured peak cross sections of main-group molecules (etchants, CO2 and halides of Si, Ga, Ge and Sn), BEB on Hartree–Fock's levels is off by a mean of 1.54 Å² (20.6%), and it misses the limits that were set beforehand (20% in values, 50% in their differences, and 85% of those with the right sign). Its mean signed error is -9.8%, and its largest is 3.71 Å². Its differences between related molecules are 38% off, and 10 of the 11 that are clearly not zero have the right sign. On those 13, BEB on G₀W₀'s levels is off by 22.7%, and misses the limits too. On 7 more (alcohols, oxides of nitrogen and C2H2), which are too few to judge, the two are off by 12.5% and 20.6%, or 16.1% and 19.5% with a rough value for SiMe4.", "The rates, and the cross sections away from the peak, aren't checked.", "On 240 measured photoelectron bands up to 20 eV, of 50 small closed-shell molecules with no metal (matched in order), G₀W₀ is off by a mean of 0.24 eV (1.6%) and at most 1.0 eV, which passes the limit of 3% that was set beforehand. On 58 measured first bands of closed shells, many with heavy atoms, G₀W₀ is off by a mean of 0.15 eV (1.3%) and at most 0.5 eV, which passes the limit of 3% that was set beforehand. Radicals' aren't checked.", "On 16 measured polarisabilities (of hydrides, halides, three metallocenes and OsO4), ωB97M-V is off by a mean of 0.31 Å³ (3.6%), which passes the limit of 6% that was set beforehand, as do its trends. It had no case like this one, so this counts as unchecked."], "vertical_ionisation_energy_eV": {"ωB97M-V": 7.85, "PBE0-D3(BJ)": 7.68, "r²SCAN-D4": 7.59, "B2GP-PLYP-D3(BJ)": 7.93}, "Hartree–Fock_orbitals_[binding_eV,kinetic_eV,electrons]": [[8.6, 25.1, 2], [9.1, 46.4, 2, "moved to the ionisation energy"], [11.8, 49.8, 4], [12.8, 36.8, 2], [12.9, 43.2, 2], [13.4, 37.0, 4], [13.5, 31.9, 2], [14.1, 32.8, 4], [14.7, 29.0, 6], [15.1, 40.8, 2], [15.6, 30.2, 4], [16.0, 27.6, 2], [16.6, 28.2, 4], [17.2, 29.0, 2], [17.6, 40.0, 2], [18.6, 31.5, 4], [20.4, 34.2, 2], [21.2, 38.6, 2], [23.1, 39.5, 2], [25.4, 35.0, 4], [27.4, 37.0, 2], [27.4, 41.9, 2], [29.1, 37.7, 2], [32.0, 46.9, 2], [34.4, 69.6, 2], [35.2, 49.3, 2], [306.1, 435.9, 16], [422.9, 601.8, 4], [558.0, 794.5, 2]], "BEB_cross_section_Å²": {"8 eV": 0.0262, "10 eV": 0.727, "12 eV": 1.55, "15 eV": 3.63, "20 eV": 9.48, "30 eV": 18.7, "50 eV": 26.7, "70 eV": 28.6, "100 eV": 28.1, "200 eV": 22.5, "500 eV": 13.2, "1000 eV": 8.04}, "its_peak": {"eV": 76, "Å²": 28.7}, "BEB_rate_coefficient_for_Maxwellian_electrons_m³_per_s": {"kT = 2 eV": {"value": 9.1e-16, "with_the_methods'_highest_and_lowest_ionisation_energies": [8.9e-16, 9.9e-16]}, "kT = 3 eV": {"value": 6.1e-15, "with_the_methods'_highest_and_lowest_ionisation_energies": [6e-15, 6.3e-15]}, "kT = 5 eV": {"value": 3.6e-14, "with_the_methods'_highest_and_lowest_ionisation_energies": [3.6e-14, 3.7e-14]}, "kT = 10 eV": {"value": 1.9e-13, "with_the_methods'_highest_and_lowest_ionisation_energies": [1.9e-13, 1.9e-13]}}, "on_G₀W₀'s_levels": {"G₀W₀_levels_[binding_eV,kinetic_eV,electrons,make-up]": [[8.2, 45.9, 2, "71% N 2p"], [8.3, 31.1, 2, "31% Ge 4p, 27% N 2p"], [10.2, 56.7, 2, "65% O 2p, 20% N 2p"], [10.6, 54.0, 2, "55% O 2p"], [11.6, 39.8, 2, "26% O 2p, 21% C 2p"], [11.8, 37.3, 2, "61% C 2p"], [12.4, 38.5, 2, "56% C 2p, 21% H 1s"], [12.6, 33.3, 4, "57% C 2p, 32% H 1s"], [13.0, 33.8, 4, "45% C 2p, 30% H 1s"], [13.6, 33.1, 2, "49% C 2p, 31% H 1s"], [13.8, 28.8, 4, "57% C 2p, 36% H 1s"], [13.8, 39.9, 2, "33% C 2p, 22% O 2p"], [14.4, 30.4, 4, "64% C 2p, 26% H 1s"], [14.9, 28.3, 2, "59% C 2p, 33% H 1s"], [15.4, 28.8, 4, "65% C 2p, 24% H 1s"], [15.7, 31.0, 2, "48% C 2p"], [16.0, 37.7, 2, "32% C 2p, 31% O 2p"], [16.9, 31.5, 4, "50% C 2p"], [18.0, 33.6, 2, "26% C 2p, 23% N 2p"], [19.0, 39.6, 2, "30% C 2p, 28% H 1s"], [20.4, 40.4, 2, "29% C 2s, 23% N 2p"], [22.5, 35.8, 4, "48% C 2s, 33% H 1s"], [23.7, 43.8, 2, "38% C 2s, 23% C 2p"], [23.8, 37.2, 2, "43% C 2s, 26% H 1s"], [25.2, 38.7, 2, "59% C 2s"], [27.0, 47.1, 2, "34% N 2s, 29% C 2s"], [29.2, 70.8, 2, "70% O 2s"], [29.5, 48.8, 2, "39% N 2s, 31% C 2s"], [280.1, 435.5, 16, "99% C 1s", "DFT's"], [391.8, 601.3, 4, "100% N 1s", "DFT's"], [521.6, 793.9, 2, "100% O 1s", "DFT's"]], "BEB_cross_section_Å²": {"10 eV": 0.672, "12 eV": 1.74, "15 eV": 4.83, "20 eV": 12.0, "30 eV": 22.3, "50 eV": 30.9, "70 eV": 32.6, "100 eV": 31.7, "200 eV": 25.1, "500 eV": 14.7, "1000 eV": 8.89}, "its_peak": {"eV": 74, "Å²": 32.6}, "BEB_rate_coefficient_for_Maxwellian_electrons_m³_per_s": {"kT = 2 eV": 1e-15, "kT = 3 eV": 7.3e-15, "kT = 5 eV": 4.5e-14, "kT = 10 eV": 2.3e-13}, "agreement": "Its first level, at 8.21 eV, is 5% above ωB97M-V's vertical ionisation energy. Its peak is 14% above that on Hartree–Fock's levels, and its rate at kT = 3 eV is 21% above theirs."}, "in_ωB97M-V": {"dipole_moment_D": 4.92, "mean_polarisability_Å³": 22.6}, "atoms_in_ωB97X-D3(BJ)_Å": "Ge 0.000 0.000 0.000; O 0.993 1.389 0.604; H 1.172 2.039 -0.085; C 0.943 -2.181 -3.070; C 1.548 -0.809 -2.757; C 2.864 -0.939 -1.993; N 0.644 0.005 -1.962; C -0.458 0.609 -2.390; C -0.883 0.752 -3.826; N -1.161 1.031 -1.351; C -2.394 1.797 -1.390; C -3.242 1.421 -0.177; C -2.092 3.299 -1.415; H 0.004 -2.083 -3.638; H 1.638 -2.796 -3.664; H 0.719 -2.717 -2.134; H 1.755 -0.288 -3.711; H 3.289 0.053 -1.779; H 2.696 -1.448 -1.030; H 3.599 -1.525 -2.567; H -1.701 0.047 -4.043; H -1.256 1.767 -4.020; H -0.053 0.541 -4.512; H -2.962 1.534 -2.302; H -2.698 1.656 0.753; H -4.190 1.980 -0.170; H -3.468 0.344 -0.174; H -3.020 3.892 -1.444; H -1.524 3.580 -0.514; H -1.485 3.567 -2.295", "run_times": ["ωB97X-D3(BJ) relaxations of a neutral species, with its vibrations, and its single points in four functionals and with spin–orbit coupling, and its ions at that structure, its Hartree–Fock orbitals and its dipole in small fields, in PySCF (30 atoms): 1,909 s on 16 vCPUs (AMD EPYC).", "ωB97X-D3(BJ) single points of a neutral and its cation, with the neutral's Hartree–Fock orbitals and G0W0 levels, in PySCF (30 atoms): 322 s on 16 vCPUs (AMD EPYC)."]}